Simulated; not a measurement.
{"formula": "Sr2PuNbO6", "space_group": "C2/m", "property": "refractive index and optical absorption", "method": {"name": "r²SCAN by independent particles, moved to HSE06's gap, without excitons, local fields, phonons or spin–orbit coupling", "program": "dft", "known_error": "In our test on PbTe, whose gap spin–orbit coupling nearly closes, this method falsely made it a solar cell of 28% efficiency."}, "notes": ["Spin–orbit coupling, which is left out, splits a partly filled f shell, and may change the gap and this spectrum markedly.", "The onsets share the error of HSE06's gap. We have no test on such magnets, and in our tests on four magnetic dioxides of actinides HSE06 missed the measured gap by 0.3 eV on average.", "The remaining notes are on the crystal's structure and ground state.", "A partly filled 5f shell has several states in r²SCAN, and a calculation can end in one that is up to 0.1 eV per atom above the lowest, with another gap and another ranking of the magnetic orders.", "r²SCAN puts the filled 5f levels of plutonium too high and the empty ones too low, so the real gap may be much wider than r²SCAN's, as it was by 1.5 to 2 eV in our tests of three dioxides.", "With spin–orbit coupling a gap in r²SCAN is usually too narrow, so it needn't be nearer the real one than the gap without.", "r²SCAN can choose the wrong magnetic order, or give one to a crystal that really has none."], "caution": "Some of these results are doubtful; see the notes after them.", "values": {"refractive_index_at_long_wavelengths": 2.28, "electronic_permittivity": 5.21, "refractive_index_at_589_nm": 2.74, "refractive_index_at_589_nm_by_polarisation": {"along b": 2.72, "nearly perpendicular to the ab plane": 2.69, "at 6° from a": 2.89}, "birefringence_at_long_wavelengths": 0.14, "birefringence_at_589_nm": 0.2, "abbe_number": null, "onset_of_direct_absorption_at_1_per_μm_eV": 1.85, "onset_above_band_gap_eV": 0.16, "onset_of_direct_absorption_at_10_per_μm_eV": 2.0, "direct_absorption_at_589_nm_per_μm": 15, "efficiency_of_an_ideal_solar_cell_0.5_μm_thick_by_direct_absorption_percent": 24.2}, "structure": {"cell": {"a": 10.115, "b": 5.87, "c": 5.955, "beta": 123.85}, "sites": [["Sr", "4i", 0.2454, 0, 0.7276], ["Pu", "2a", 0, 0, 0], ["Nb", "2d", 0, 0.5, 0.5], ["O", "4i", 0.273, 0, 0.1756], ["O", "8j", 0.0581, 0.2619, 0.329]], "relaxed_in": "r²SCAN", "starting_structure": "a calculated one from the Open Quantum Materials Database"}, "ground_state": {"method": "r²SCAN", "program": "dft", "energy_above_hull_meV_per_atom": 13, "magnetic_order": "ferromagnetic", "kind_of_order_is_decided_in_this_method": false}, "notes_on_the_results": {"notes": ["Spin–orbit coupling takes much of r²SCAN's gap, so this spectrum, which lacks it, may be far from the real one.", "Every transition is moved up by 1.35 eV, which makes the least direct gap 1.75 eV, as in HSE06. The band gap in HSE06 is 1.69 eV, and without phonons nothing is absorbed between the two.", "The transition across r²SCAN's least direct gap, at Γ, is forbidden or nearly so: its Kane energy 2|p|²/m is under 0.01 eV. No transition at that point up to 3.0 eV higher has a mean Kane energy of 1 eV.", "Some polarisation reaches 1 per μm at 1.79 eV, and at 2.06 eV all of them do, a spread of 0.27 eV. The first polarisation lies along c and the last at 52° from a, 70° apart.", "Up to 9 eV, the mean ε₂, smoothed by 0.1 eV, has peaks of 3.3 at 2.2 eV, 3.4 at 2.9 eV and 6.5 at 6.7 eV.", "Light of 589 nm lies above the direct gap, so the index there is the real part of a complex one, which we haven't tested and which can change fast with the wavelength. The mean index doesn't rise from 656 nm to 486, where it is 2.85 and 2.37, so it has no Abbe number.", "Sunlight (AM1.5G) offers 22.7 mA/cm² above the band gap of 1.69 eV, of which a film 500 nm thick on a mirror, with no reflection at its front, absorbs 19.0 by direct transitions. With only the radiative loss of a perfect absorber with that gap, a film's efficiency would be 24.2%. That is as uncertain as the absorption near the edge.", "The shift exceeds the gap that it corrects, so the strength of the absorption near the edge is uncertain. Where that absorption is strong, the index is uncertain too, even at long wavelengths. In a magnet one shift for all transitions is crude, and those within an ion's own shell, which colour many such crystals, are missing. With Pu, spin–orbit coupling could lower the edge by anything from almost nothing to about 1.2 eV, and no value from this spectrum is corrected for that. If p, d or f levels of Pu form a band edge, spin–orbit coupling mixes them, which can brighten a weak or forbidden transition, though not one that parity forbids, and can shrink the spread between polarisations. r²SCAN misplaces the f levels of Pu, so the transitions from or to them are unreliable.", "The remaining notes are on the crystal's structure and ground state.", "The crystal's relaxation began in space group P-1 with 10 atoms in the primitive cell, and ended within 0.03 Å of the higher symmetry of space group C2/m.", "The ground state's moments on plutonium are the spins alone, without the orbital moments that spin–orbit coupling brings. The real moments on plutonium, and their order, may be quite different, or they may vanish.", "The magnetic order is undecided, since the lowest states are too close to rank with confidence.", "The gap depends on the order: in r²SCAN and on the same k-points, another state, with opposed spins and no net moment, has a gap that is 0.21 eV wider."]}, "run_times": {"this_property": ["HSE06 single point with band energies, 2 runs (10 atoms, 60 k-points, bands at 7 k-points, spin-polarised): 4.9 to 5.6 min each on 16 vCPUs (Intel Xeon).", "PBEsol+U single point, 3 runs (10 atoms, 3×3×3 k-mesh, spin-polarised): 8 to 37 s each on 4 vCPUs (Intel Xeon), summing to 57 s.", "PBEsol+U search for the lowest filling of the orbitals (10 atoms, 3×3×3 k-mesh, spin-polarised, light settings): 81 s on 4 vCPUs (Intel Xeon).", "r²SCAN single point with independent-particle optics, 2 runs (10 atoms, 280 k-points, spin-polarised): 3.4 min (1 k-point for the optics, 40 empty bands) and 6.5 min (59 empty bands, k·p interpolation between the k-points) on 16 vCPUs (Intel Xeon).", "Together these used 5.6 vCPU-hours."]}}